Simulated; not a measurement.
{"formula": "Pb2ZrTiO6", "space_group": "R3m", "property": "elastic stiffness", "method": {"name": "r²SCAN, from the stresses under strains of about 1% with the atoms relaxed, at 0 K", "program": "dft", "known_error": "In our tests of r²SCAN on semiconductors and insulators without moments, the bulk modulus was typically 6% from the measured one (167 crystals), and the shear modulus 4%, mostly too high (57)."}, "notes": ["The constants are the independent ones, in Voigt's notation, with x along a and y in the plane of a and b.", "The first three moduli are a polycrystal's, as Hill's means of Reuss's and Voigt's bounds, and they give the sound speeds and the Debye temperature. The hydrostatic bulk modulus is a single crystal's, in the limit of zero pressure. The minimum conductivity is Cahill's estimate of what vibrations alone would carry in the same solid fully disordered, at high temperature, and isn't the crystal's.", "An elastically stable crystal can still have unstable vibrations.", "The values leave out spin–orbit coupling.", "The remaining notes are on the crystal's structure and ground state.", "In a wide-gap oxide of Ti, V, Nb, Ta, Mo or W, the gap in r²SCAN is typically 0 to 15% below the measured edge of absorption, by our tests."], "caution": "Some of these results are doubtful; see the notes after them.", "values": {"bulk_modulus_GPa": 130, "shear_modulus_GPa": 33.1, "young_modulus_GPa": 91.5, "poisson_ratio": 0.38, "elastically_stable": true, "elastic_constants_GPa": {"C11": 240, "C12": 111, "C13": 70.8, "C33": 200, "C44": 16.9, "C14": 21.8}, "density_g_per_cm3": 7.97, "hydrostatic_bulk_modulus_GPa": 129, "bulk_modulus_bounds_GPa": [129, 132], "shear_modulus_bounds_GPa": [18.1, 48.1], "universal_anisotropy_index": 8.3, "bulk_over_shear_modulus": 3.93, "young_moduli_along_x_y_z_GPa": [117, 117, 172], "linear_compressibilities_along_x_y_z_per_TPa": [2.15, 2.15, 3.47], "longitudinal_sound_speed_km_per_s": 4.67, "transverse_sound_speed_km_per_s": 2.04, "mean_sound_speed_km_per_s": 2.3, "debye_temperature_K": 287, "minimum_lattice_thermal_conductivity_W_per_m_K": 0.86}, "measured": ["Measured on PbZr0.5Ti0.5O3 (alloy): bulk modulus 76 GPa (ceramic, sample possibly porous).", "Measured on PbZr0.5Ti0.5O3 (alloy): shear modulus 30 GPa (ceramic, sample possibly porous)."], "structure": {"cell": {"a": 5.735, "c": 14.245}, "sites": [["Pb", "3a", 0, 0, 0], ["Pb", "3a", 0, 0, 0.4975], ["Zr", "3a", 0, 0, 0.7296], ["Ti", "3a", 0, 0, 0.2297], ["O", "9b", 0.1667, 0.8333, 0.2936], ["O", "9b", 0.1768, 0.8232, 0.7987]], "relaxed_in": "r²SCAN", "starting_structure": "a calculated one from the Materials Project"}, "ground_state": {"method": "r²SCAN", "program": "dft", "energy_above_hull_meV_per_atom": 31, "magnetic_order": "none"}, "notes_on_the_results": {"notes": ["The crystal is so anisotropic that its polycrystal's shear modulus, and what follows from that, is only a rough guide.", "The remaining notes are on the crystal's structure and ground state.", "Another structure of this formula, one from the Materials Project in space group P4mm, lies 10 meV per atom below the crystal."]}, "run_times": {"this_property": ["r²SCAN relaxation in a fixed cell for the elastic constants, 4 runs (10 atoms, 5×5×5 k-mesh): from 13 s (6 steps) to 17 s (7 steps) on 16 vCPUs (AMD EPYC), summing to 62 s.", "r²SCAN relaxation in a fixed cell for the elastic constants (10 atoms, 5×5×5 k-mesh, 2 steps): 10 s on 4 vCPUs (AMD EPYC).", "Together these used 17 vCPU-minutes."]}}